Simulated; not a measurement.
{"material": "amorphous SiO₂/largely crystalline HfO₂ with an oxide layer of 75% Gd and 25% Ge", "family": "dipole layers between amorphous silica and largely crystalline hafnia", "design": {"dopant": "Ge", "codopant": "Gd", "share": 75}, "added_cations_1e14_per_cm2": {"Gd": 5.44, "Ge": 1.81}, "method": "Learned potentials made this structure. NEP89 quenched the two films, and PET-MAD relaxed them, and then, with every mass set to 25 u, melted the middle of the stack at 5000 K, held it at 3200 K for 4.5 ps, cooled it to 1400 K in 9 ps and then to 100 K, and relaxed it. r²SCAN in VASP at 420 eV (PAW, Γ point, dipole correction) then relaxed it for up to 12 steps, towards 0.12 eV/Å. Atoms tagged 0 stayed where the potentials put them, and those tagged 2 moved as one body. A threshold shift is the vacuum step of a blank, which is the same stack with a layer of HfO₂, less this stack's. The learned potential is poor for open 4f shells, so it melted Y in place of Gd, and only the DFT relaxation tells the two apart. There Gd is trivalent, with its 4f electrons held in the core, so their levels are left out of the gap. Our DFT code has no PAW file of Eu, Gd or Yb with 4f in the core, so VASP calculated these cells. The undoped ones are our DFT code's.", "check_against_measurements": "This method missed its check: for six elements, differences between mean shifts were 0.32 V off, where 0.25 was allowed and predicting no change gives 0.44. That supports a large change's direction, and not its size. The other quantities are unchecked. Measured with Gd alone, in other stacks: about −0.35 V from a cap of unknown dose, though +0.11 V without the gate's silicon overlayer (Caraveo-Frescas et al., Applied Physics Letters, 2012). No measured shift was compared for Ge.", "limits": "There is no silicon channel, gate metal or fixed charge, and the layer was put at the interface by hand. The potentials have no explicit long-range electrostatics. PET-MAD's energies favour large dipoles more than r²SCAN's do, so it probably exaggerates differences between layers. The slab's free faces can set its gap. The melt's height is fixed by an assumed volume for each oxide, which the added thickness mostly repeats.", "note": "This is one small glass. Its step scatters from glass to glass by 0.6 to 1.2 V, depending on the layer, so only the mean of many is a prediction. A state's shares are of its weight inside VASP's PAW spheres, and another division would give other shares.", "zero_of_the_shifts": "The blank only adds HfO₂ to HfO₂, which should shift nothing, yet its vacuum step lies 0.26 ± 0.05 V from that of the stack with no layer, for an unknown cause. So the zero of these shifts is unsure by about that much, and those from the blank were mostly more negative than the measured ones.", "threshold_shift_of_all_cells_V": {"mean": -0.382, "standard_error": 0.074, "cells": 127, "mean_from_the_stack_with_no_layer": -0.122}, "r2SCAN": {"vacuum_step_hafnia_less_silica_eV": -0.58, "slab_gap_eV": 4.245, "highest_filled_state_shares": {"O": 0.9, "Si": 0.0, "Hf": 0.04, "Ge": 0.01, "Gd": 0.06}, "lowest_empty_state_shares": {"O": 0.16, "Si": 0.0, "Hf": 0.8, "Ge": 0.03, "Gd": 0.02}, "threshold_shift_V": -0.991, "largest_force_left_eV_per_angstrom": 0.129, "dopants": {"Gd": {"effective_coordination_number": 5.39, "oxygen_bond_angstrom": 2.298, "share_of_its_oxygens_on_Si": 0.09, "share_of_its_oxygens_on_Hf": 0.83}, "Ge": {"effective_coordination_number": 4.27, "oxygen_bond_angstrom": 1.821, "share_of_its_oxygens_on_Si": 0.11, "share_of_its_oxygens_on_Hf": 0.56}}, "Si_O_Si_bridges": 46, "oxygens_on_one_Si": 4, "O_O_bonds": 0}, "structure_from_the_learned_potentials": {"cell_angstrom": [10.5, 10.5, 29.0], "elements": "O Si Si O O Si Si O O Si O O O O O O Si Si O O O O O Si O O O O O Si O O Si Si Si O O O O O Si O Si O O Si O Si O O O O O O Si Si Si O Si O Si O O O O O Si Si Si O O O O O O O Hf O O Hf Hf O Hf O Hf O O Hf O O O Hf O O Hf O Hf O O Hf O O O O Hf O O O Hf Hf O O O Hf O Hf O Hf O O O Hf O Hf O Hf O O O Hf O O Hf O O Hf O Hf O O O Hf O O O O O Ge Gd Ge O Gd O O O O Gd Gd Gd O O O Gd O O", "tags": "011101101001001000001100111100000101100011010011010001100011010011011000122121121211212112122221111211222212211222212111211221121211122122112122111111111111111111111", "positions_angstrom": [[3.617, 1.126, 7.246], [0.015, 0.876, 11.534], [7.783, 1.056, 11.479], [7.926, 1.342, 9.9], [2.63, 7.328, 5.42], [7.033, 5.51, 11.53], [2.837, 1.285, 11.308], [6.095, 4.151, 5.657], [7.704, 5.858, 12.946], [1.507, 3.139, 6.042], [9.418, 0.23, 5.874], [2.031, 8.353, 9.868], [2.141, 4.634, 5.804], [0.182, 6.115, 5.866], [5.855, 2.816, 10.028], [10.441, 2.784, 5.71], [6.279, 2.517, 5.847], [1.749, 6.162, 6.196], [7.219, 9.412, 6.725], [8.988, 1.961, 7.796], [6.514, 7.541, 17.924], [6.419, 7.267, 15.197], [2.459, 2.173, 5.146], [8.832, 9.543, 6.826], [4.028, 2.239, 11.939], [4.403, 8.291, 10.974], [8.79, 7.84, 10.631], [10.487, 7.131, 13.772], [9.32, 8.074, 6.43], [2.61, 7.685, 8.515], [4.846, 8.746, 6.187], [6.202, 2.205, 7.446], [6.778, 5.261, 6.647], [8.801, 8.953, 11.821], [9.443, 6.507, 6.802], [10.492, 1.118, 9.925], [6.603, 1.816, 12.279], [1.699, 2.822, 7.637], [9.465, 6.393, 8.433], [7.808, 2.2, 5.395], [0.914, 6.513, 12.579], [6.033, 6.413, 10.641], [3.26, 8.761, 5.963], [0.216, 6.233, 11.08], [5.09, 1.649, 5.13], [9.194, 1.832, 6.172], [2.849, 1.579, 9.726], [2.84, 8.619, 11.26], [9.324, 9.931, 8.325], [8.3, 5.232, 10.52], [3.969, 6.852, 8.829], [2.619, 8.9, 7.441], [6.53, 4.688, 8.147], [1.507, 5.11, 13.171], [5.511, 2.807, 11.582], [3.077, 2.262, 8.274], [6.088, 8.315, 7.093], [6.265, 6.781, 6.602], [9.386, 6.411, 10.109], [1.692, 2.893, 15.276], [3.602, 1.123, 5.616], [1.389, 1.595, 12.024], [8.343, 5.433, 6.303], [1.749, 6.509, 7.803], [4.24, 5.891, 19.516], [10.252, 9.783, 11.788], [5.746, 3.326, 8.524], [9.193, 0.923, 8.981], [5.148, 7.461, 9.806], [5.972, 8.356, 8.725], [3.092, 10.142, 5.113], [4.138, 3.494, 8.374], [1.629, 2.432, 20.173], [0.303, 7.847, 21.864], [0.352, 9.598, 23.818], [7.923, 1.771, 15.218], [1.718, 9.596, 22.343], [2.879, 9.331, 16.373], [4.37, 6.236, 16.511], [6.966, 2.59, 22.362], [0.111, 7.908, 19.704], [5.555, 0.844, 21.874], [8.288, 7.092, 14.595], [1.206, 6.112, 20.085], [9.558, 4.34, 23.454], [3.993, 8.182, 18.527], [8.41, 9.594, 23.884], [5.71, 0.948, 19.715], [1.353, 5.836, 15.916], [8.078, 4.339, 22.075], [9.55, 9.793, 19.054], [6.966, 6.09, 22.362], [3.153, 9.594, 23.878], [8.412, 6.094, 23.884], [1.717, 2.595, 22.341], [6.53, 9.55, 20.068], [5.562, 7.62, 19.695], [9.927, 3.755, 14.575], [6.788, 9.966, 16.849], [6.97, 9.592, 22.357], [6.64, 4.423, 18.136], [1.413, 9.64, 20.143], [5.596, 2.59, 23.834], [5.551, 4.339, 21.875], [1.716, 6.096, 22.343], [2.832, 7.847, 22.06], [8.942, 7.338, 19.044], [8.081, 7.842, 22.07], [9.556, 7.842, 23.453], [5.499, 4.428, 19.812], [6.704, 6.06, 20.331], [5.552, 7.835, 21.875], [8.411, 2.589, 23.887], [9.559, 0.843, 23.452], [5.597, 6.088, 23.834], [2.603, 9.581, 18.402], [0.301, 4.345, 21.862], [8.158, 8.782, 17.833], [6.715, 1.667, 18.094], [3.959, 2.035, 17.081], [0.354, 2.596, 23.819], [6.152, 1.471, 16.153], [4.001, 0.229, 19.213], [4.3, 4.344, 23.456], [5.596, 9.592, 23.825], [0.51, 4.198, 19.711], [9.573, 4.515, 18.47], [2.835, 0.844, 22.057], [6.855, 2.712, 20.302], [4.3, 7.843, 23.456], [2.087, 3.989, 18.307], [4.32, 2.748, 19.64], [0.111, 0.963, 19.551], [2.831, 4.348, 22.06], [0.352, 6.094, 23.82], [6.163, 5.386, 16.405], [0.306, 0.85, 21.862], [4.301, 0.842, 23.454], [9.559, 2.585, 20.195], [1.71, 1.035, 18.054], [8.083, 0.842, 22.067], [8.256, 3.035, 18.701], [3.154, 2.595, 23.87], [3.154, 6.097, 23.875], [1.22, 7.977, 17.973], [2.942, 10.199, 11.654], [8.038, 5.318, 15.592], [1.046, 4.487, 14.81], [0.821, 8.314, 15.618], [2.945, 2.399, 18.531], [6.052, 4.257, 12.094], [5.123, 8.611, 16.3], [5.969, 3.592, 15.467], [0.737, 10.493, 15.22], [9.163, 8.183, 16.183], [2.133, 7.653, 12.36], [10.097, 1.75, 15.704], [7.785, 3.714, 14.143], [2.689, 6.112, 17.824], [9.571, 1.734, 17.829], [7.591, 9.98, 11.466], [8.376, 8.544, 13.276], [2.824, 0.972, 15.528], [4.879, 0.32, 15.156], [9.179, 1.585, 12.197]]}, "structure_after_r2SCAN": {"cell_angstrom": [10.5, 10.5, 29.0], "elements": "O Si Si O O Si Si O O Si O O O O O O Si Si O O O O O Si O O O O O Si O O Si Si Si O O O O O Si O Si O O Si O Si O O O O O O Si Si Si O Si O Si O O O O O Si Si Si O O O O O O O Hf O O Hf Hf O Hf O Hf O O Hf O O O Hf O O Hf O Hf O O Hf O O O O Hf O O O Hf Hf O O O Hf O Hf O Hf O O O Hf O Hf O Hf O O O Hf O O Hf O O Hf O Hf O O O Hf O O O O O Ge Gd Ge O Gd O O O O Gd Gd Gd O O O Gd O O", "tags": "011101101001001000001100111100000101100011010011010001100011010011011000122121121211212112122221111211222212211222212111211221121211122122112122111111111111111111111", "positions_angstrom": [[3.617, 1.126, 7.246], [0.054, 0.898, 11.466], [7.795, 0.916, 11.494], [7.902, 1.175, 9.908], [2.63, 7.328, 5.42], [7.106, 5.449, 11.446], [2.875, 1.266, 11.297], [6.095, 4.151, 5.657], [7.874, 5.785, 12.795], [1.507, 3.139, 6.042], [9.418, 0.23, 5.874], [2.054, 8.369, 9.865], [2.141, 4.634, 5.804], [0.182, 6.115, 5.866], [5.874, 2.746, 9.998], [10.441, 2.784, 5.71], [6.279, 2.517, 5.847], [1.749, 6.162, 6.196], [7.219, 9.412, 6.725], [8.988, 1.961, 7.796], [6.839, 7.226, 17.68], [6.698, 6.956, 14.971], [2.459, 2.173, 5.146], [8.832, 9.543, 6.826], [4.075, 2.195, 11.937], [4.429, 8.232, 10.99], [8.92, 7.741, 10.684], [10.622, 6.717, 13.635], [9.32, 8.074, 6.43], [2.61, 7.685, 8.515], [4.846, 8.746, 6.187], [6.202, 2.205, 7.446], [6.778, 5.261, 6.647], [8.96, 8.883, 11.842], [9.443, 6.507, 6.802], [10.5, 1.212, 9.873], [6.629, 1.737, 12.247], [1.699, 2.822, 7.637], [9.465, 6.393, 8.433], [7.808, 2.2, 5.395], [1.083, 6.282, 12.41], [6.094, 6.376, 10.582], [3.26, 8.761, 5.963], [0.352, 6.061, 10.927], [5.09, 1.649, 5.13], [9.194, 1.832, 6.172], [2.881, 1.559, 9.716], [2.871, 8.598, 11.258], [9.324, 9.931, 8.325], [8.352, 5.14, 10.412], [3.969, 6.852, 8.829], [2.619, 8.9, 7.441], [6.53, 4.688, 8.147], [1.842, 4.911, 12.86], [5.558, 2.761, 11.562], [3.077, 2.262, 8.274], [6.088, 8.315, 7.093], [6.265, 6.781, 6.602], [9.459, 6.321, 10.084], [2.101, 2.654, 14.933], [3.602, 1.123, 5.616], [1.424, 1.583, 11.981], [8.343, 5.433, 6.303], [1.749, 6.509, 7.803], [4.595, 5.578, 19.256], [10.343, 9.794, 11.642], [5.746, 3.326, 8.524], [9.193, 0.915, 8.974], [5.173, 7.43, 9.801], [5.972, 8.356, 8.725], [3.092, 10.142, 5.113], [4.138, 3.494, 8.374], [1.986, 2.12, 19.88], [0.663, 7.545, 21.55], [0.712, 9.296, 23.505], [8.278, 1.529, 15.021], [2.078, 9.294, 22.03], [3.192, 9.065, 16.095], [4.715, 5.907, 16.279], [7.327, 2.287, 22.049], [0.454, 7.62, 19.425], [5.915, 0.542, 21.56], [8.582, 6.864, 14.47], [1.543, 5.807, 19.772], [9.918, 4.038, 23.141], [4.306, 7.888, 18.263], [8.77, 9.292, 23.57], [6.062, 0.65, 19.413], [1.755, 5.576, 15.603], [8.438, 4.037, 21.762], [9.891, 9.484, 18.879], [7.326, 5.788, 22.048], [3.513, 9.292, 23.565], [8.772, 5.792, 23.57], [2.077, 2.293, 22.028], [6.901, 9.241, 19.729], [5.866, 7.279, 19.417], [10.293, 3.526, 14.305], [7.112, 9.692, 16.623], [7.33, 9.289, 22.044], [6.998, 4.103, 17.869], [1.79, 9.347, 19.856], [5.956, 2.288, 23.521], [5.911, 4.037, 21.562], [2.076, 5.794, 22.03], [3.193, 7.544, 21.746], [9.286, 7.03, 18.8], [8.441, 7.539, 21.757], [9.917, 7.54, 23.14], [5.855, 4.117, 19.525], [7.043, 5.75, 20.033], [5.912, 7.533, 21.562], [8.771, 2.287, 23.574], [9.919, 0.541, 23.139], [5.957, 5.786, 23.521], [2.935, 9.293, 18.109], [0.661, 4.043, 21.549], [8.438, 8.512, 17.701], [7.069, 1.381, 17.825], [4.318, 1.734, 16.768], [0.714, 2.293, 23.506], [6.498, 1.176, 15.902], [4.364, -0.042, 18.841], [4.66, 4.041, 23.142], [5.956, 9.29, 23.511], [0.863, 3.891, 19.403], [9.944, 4.175, 18.142], [3.195, 0.542, 21.744], [7.209, 2.412, 20.007], [4.66, 7.54, 23.142], [2.433, 3.658, 18.012], [4.688, 2.437, 19.339], [0.459, 0.661, 19.293], [3.191, 4.046, 21.746], [0.713, 5.792, 23.507], [6.503, 5.092, 16.165], [0.666, 0.547, 21.548], [4.661, 0.54, 23.141], [9.922, 2.302, 19.914], [2.036, 0.733, 17.759], [8.444, 0.54, 21.754], [8.615, 2.727, 18.431], [3.514, 2.293, 23.557], [3.514, 5.795, 23.562], [1.538, 7.718, 17.694], [3.0, 10.178, 11.66], [8.374, 5.053, 15.368], [1.421, 4.234, 14.509], [1.106, 8.056, 15.387], [3.305, 2.067, 18.242], [6.125, 4.209, 12.014], [5.432, 8.331, 16.049], [6.311, 3.307, 15.223], [1.064, 10.226, 14.906], [9.448, 7.925, 16.05], [2.164, 7.587, 12.319], [10.478, 1.496, 15.471], [8.139, 3.453, 13.884], [3.007, 5.823, 17.557], [9.892, 1.375, 17.599], [7.657, 9.84, 11.586], [8.767, 8.49, 13.343], [3.198, 0.694, 15.166], [5.275, 0.037, 14.842], [9.192, 1.545, 12.153]]}, "run_times": ["melt and quench of 2 cells with the learned potential PET-MAD, 64 runs (165 atoms): 3,140 to 6,475 s each on 4 vCPUs (AMD EPYC, Intel Xeon).", "r²SCAN relaxation in VASP, 128 runs (165 atoms): 1,196 to 7,557 s each on 16 vCPUs (AMD EPYC, Intel Xeon).", "HSE06 single point in VASP, 4 runs (165 atoms): 1,632 to 2,377 s each on 16 vCPUs (AMD EPYC)."]}